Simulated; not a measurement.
{"formula": "Rb3ScNb2O8", "space_group": "P-3m1", "property": "refractive index and optical absorption", "method": {"name": "r²SCAN by independent particles, moved to HSE06's gap, without excitons, local fields, phonons or spin–orbit coupling", "program": "dft", "known_error": "In our tests on 54 crystals with direct gaps over 1.2 eV, it missed the refractive index measured below the gap by 3% on average, while Abbe numbers were about a quarter too high, and absorption near the edge was often only half the measured."}, "notes": ["The onsets share the error of HSE06's gap. In our tests on 35 oxides of early transition metals to which it gave over 4 eV, HSE06's gap was always wider than the measured one, mostly an edge of absorption, by 1.0 eV on average.", "Coordinates of k are in the reciprocal axes of the conventional cell.", "The remaining notes are on the crystal's structure and ground state.", "In a wide-gap oxide of Ti, V, Nb, Ta, Mo or W, the gap in r²SCAN is typically 0 to 15% below the measured edge of absorption, by our tests."], "structure": {"cell": {"a": 6.034, "c": 7.834}, "sites": [["Rb", "1a", 0, 0, 0], ["Rb", "2d", "1/3", "2/3", 0.3111], ["Sc", "1b", 0, 0, 0.5], ["Nb", "2d", "1/3", "2/3", 0.742], ["O", "2d", "1/3", "2/3", 0.9703], ["O", "6i", 0.1652, 0.8348, 0.6591]], "relaxed_in": "r²SCAN", "starting_structure": "a calculated one, made by putting other elements into a structure from the Materials Project or the Crystallography Open Database and relaxing it with the learned potential PET-OMat"}, "values": {"refractive_index_at_long_wavelengths": 1.81, "electronic_permittivity": 3.28, "refractive_index_at_589_nm": 1.84, "refractive_index_at_589_nm_by_polarisation": {"across c": 1.82, "along c": 1.88}, "birefringence_at_long_wavelengths": 0.05, "birefringence_at_589_nm": 0.053, "abbe_number": 39, "onset_of_direct_absorption_at_1_per_μm_eV": 5.76, "onset_above_band_gap_eV": 0.14, "onset_of_direct_absorption_at_10_per_μm_eV": 6.19, "direct_absorption_at_589_nm_per_μm": 0, "efficiency_of_an_ideal_solar_cell_0.5_μm_thick_by_direct_absorption_percent": 0.0}, "ground_state": {"method": "r²SCAN", "program": "dft", "energy_above_hull_meV_per_atom": 18, "magnetic_order": "none"}, "notes_on_the_results": {"notes": ["Every transition is moved up by 1.14 eV, which makes the least direct gap 5.76 eV, as in HSE06. The band gap in HSE06 is 5.61 eV, and without phonons nothing is absorbed between the two.", "The transition across r²SCAN's least direct gap, at a point near k = (0.03, 0, 0.06), is weak: its Kane energy 2|p|²/m is 0.58 eV, as a mean over polarisations (0.16 across c and 1.4 along c). Several states lie at each end, and the Kane energy is summed over those at one end. The first transition at that point whose mean Kane energy is 1 eV or more lies 0.41 eV higher.", "The polarisations' onsets lie close together: their spread, from where one reaches 1 per μm to where all do, is 0.05 eV.", "Up to 13 eV, the mean ε₂, smoothed by 0.1 eV, has peaks of 5.5 at 7.2 eV, 3.7 at 8.0 eV and 4.5 at 10.2 eV."]}, "run_times": {"this_property": ["HSE06 single point with band energies (14 atoms, 18 k-points, bands at 3 k-points): 18 s on 16 vCPUs (Intel Xeon).", "r²SCAN single point with independent-particle optics (14 atoms, 100 k-points, 121 bands, k·p interpolation between the k-points): 68 s on 4 vCPUs (Intel Xeon).", "r²SCAN single point with independent-particle optics (14 atoms, 100 k-points, 1 k-point for the optics, 45 empty bands): 16 s on 4 vCPUs (Intel Xeon).", "Together these used 10 vCPU-minutes."]}}